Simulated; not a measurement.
{"title": "A matched pair for the selective deposition of Mo: Mo(MeCp)(CO)₂(NO), with SiMe₂(NMe₂)₂ as the inhibitor, on TiN(100) and on SiO₂", "precursor": "Mo(MeCp)(CO)₂(NO) [dicarbonyl(methylcyclopentadienyl)(nitrosyl)molybdenum]", "inhibitor": "SiMe₂(NMe₂)₂ [bis(dimethylamino)dimethylsilane]", "co-reactant": "H₂ [hydrogen]", "series": ["Selective deposition: each precursor, after SiMe₂(NMe₂)₂ [bis(dimethylamino)dimethylsilane], on two surfaces. The first is bare TiN(100), and the second is amorphous SiO₂ with 4.1 OH per nm²", "Selective deposition: Mo(MeCp)(CO)₂(NO) [dicarbonyl(methylcyclopentadienyl)(nitrosyl)molybdenum], after each inhibitor, on two surfaces. The first is bare TiN(100), and the second is amorphous SiO₂ with 4.1 OH per nm²"], "method": "Plane-wave PAW DFT, on periodic slabs. Learned potentials quenched any glass and proposed the poses and paths, and r²SCAN+rVV10 refined the lowest, so it gives the structures, bond lengths and charges. The other functionals' energies are single points on those structures, with hybrids only where the slab has a gap. A lower pose or path may exist, and only a few sorts of first reaction were searched. On a layer those were up to three sorts at what is left of the surface, and one attack on the inhibitor.", "known_errors": "Such calculations failed our test of whether they predict a measured selectivity. A kinetic rule, which we fixed beforehand, turned their energies into a call of growth on one surface, on the other, or with no selectivity. It was right for 22 of 50 published cases (44%), where always saying “no selectivity” is right for 25. Of the 25 selective cases it got 6 and had 3 backwards, and it called 9 of the other 25 selective. Where all the functionals agreed it was right for 19 of 38. On 24 further cases it got 11, as does that same guess. This tests the slabs, the energies and that rule together, and says nothing of any one energy's accuracy. The simpler comparisons of rates that are given here weren't tested themselves, and neither they nor the methods' agreement should be read as a forecast of whether or where a film grows. Each surface is one small, ideal patch, which is taken to stay as it is. A rate is that of the most reactive site that was found, however scarce, so a face with few such sites can seem as reactive as one with many. Steps, grain boundaries, dirt, later reactions, the precursor's decomposition in the gas and the growth of nuclei are left out, so a ratio of first steps' rates isn't a film's selectivity. This method's transition states missed our check against measurements: r²SCAN+rVV10 put 18 of 19, mostly of small molecules on silicon and metals, lower against the gas than experiments do, and was off by 0.38 eV on average (76% of their mean size, or 3.7 decades in a rate at 250 °C), and rev-vdW-DF2 by 0.30 eV (59%). A second check judged r²SCAN+rVV10's mean errors by pass marks that we fixed beforehand. Its measurements are mostly of small molecules, and its desorptions mostly of weakly bound ones, near 200 K. The 55 free-energy barriers to desorption from metals were 22% off, mostly too high, which passes, but is no better than guessing one value for all (rev-vdW-DF2 was 30% off, mostly too low, and misses). Without Au and Ag r²SCAN+rVV10's error is 32%, which would miss. The 31 on bare oxides and graphite were 18% off, which passes (rev-vdW-DF2 was 29% off, and misses). The 20 prefactors of desorption were 1.5 decades off, mostly too high, which only just passes, but is no better than guessing one value for all. The 16 free-energy barriers to a first reaction on metals were 26% off, mostly too low, which misses (rev-vdW-DF2 was 26% off, mostly too low, and misses). The 14 free-energy barriers to a layer's decomposition on metals were 51% off, mostly too high, which misses, and is no better than guessing one value for all (rev-vdW-DF2 was 50% off, and misses). The worst was four times too high, in a perfect layer that left its fragments no free site, and 3 more layers gave no value. The 10 chances that a precursor reacts at a collision were 4.2 decades off, too high in 8, which misses, and is no better than guessing one value for all (rev-vdW-DF2 was 4.0 decades off, too high in 8, and misses). About half of those references are our estimates from the dose that saturates a face, whereas the calculation is for its best site. The 12 chances that H₂ or CH₄ reacts at a collision with a metal were 1.6 decades off, too high in 12, which passes (rev-vdW-DF2 was 1.0 decades off, too high in 10, and passes). The 43 full layers' densities were 27% off, which misses. On metals the outcome was right for 42 of 43 molecules that react on heating, and 18 of 27 that leave whole, which misses. Another 5 of its slowest cases hadn't ended. No rate was checked for a precursor of Mo, Ru or Hf, on a native oxide, or for any precursor on a layer. The SiO₂ slab isn't in its lowest form. The values here count from the slab as it was prepared, unless they say otherwise.", "definitions": "Energies are electronic ones, in eV, with no zero-point term. A binding energy, a top and a reaction energy count from the surface and the molecule apart, and are negative where they lie lower. A reaction's top is its highest saddle, or what stands in for one, and its products may lie higher still. Its barrier is that top above the whole molecule's bound state, as it's given. No barrier was searched between that state and the gas or a path's start, so the desorption barrier is taken as the binding's size. A reaction's values are those of the site where its path was followed, and its product may lie lower at another. A table of the fastest reaction's rates takes each method's own fastest at each temperature. But on a layer each reaction's way in from the gas was followed too, and gives the top where it's the harder step. A layer's loss counts from the intact layer, with any co-reactant apart. It's that of one of the better-held molecules, so a weaker one may go sooner, and the last ones later. A method that has no value for it is given r²SCAN+rVV10's in the fates. Those and the uptakes are a freshly dosed layer's, before any co-reactant. A star marks what is bound to the surface, and ·H a molecule or ligand that has taken up a hydrogen.", "rates": {"about": "Rates are by transition-state theory, from each named method's energies on r²SCAN+rVV10's structures, with a value for each temperature. The spread is the range of the methods' logarithms. rev-vdW-DF2 and optB88-vdW are close kin, so their agreement shows little. Gases are ideal, with their translation, rigid rotation, symmetry number and spin. Calculated vibrations are r²SCAN+rVV10's harmonic ones, of the whole molecule and of the surface's light atoms that it engages. A small imaginary one counts as real, and any under 50 cm⁻¹ is raised to that. Estimated vibrations come from a rule of ours, which turns a gas's rigid motions into soft vibrations and is fitted to calculated ones, so their prefactors are only typical ones. On 919 calculated states, most of them outside that fit, it misses the free energy's thermal part by 12% on average (about 13-fold in a rate at 280 °C), and by far more with bulky ligands, so it's shifted to match a like calculated state where there is one. For a bulky precursor that is bonded or reacting on an insulator's layer, that shift instead comes from fits of ours to how tightly its structure is held, made on about 4,000 calculated states. With each face left out in turn, they miss those states' thermal part by 5% on average (about threefold in a rate at 250 °C). They're less sure in the most crowded states, and at a top that is no saddle. On a conductor's layer the same fits are used, and are less sure, since they were made on insulators. They're corrected there by half of their mean miss on the clean face, for that precursor or else for others. Every site is taken to cover 0.2 nm², to match the calculated one, to ignore its neighbours and to trap each molecule that strikes it while it's empty. Desorption follows from that by detailed balance. “At once” marks a constant over kT/h, about 10¹³ s⁻¹, where this theory fails and no spread is given. A reaction's rate is how fast an unreacted site is converted for good, if that were its only reaction. A product can fall back until its by-product leaves, or until a further step uses it up, which is assumed to take a second. Only the time that a site spends unreacted is counted, unless a reaction's note says otherwise, so a rate can exceed that step's. A layer's group that leaves as a molecule counts as lost only once it's in the gas. An H atom that splits off an arriving molecule on a metal is assumed not to return. The rate includes the wait for a molecule, so it can't exceed the collisions, and methods that all reach that limit may still differ on the barrier. Tunnelling, other conformers and a weakly bound molecule's free gliding are left out, so the spread isn't the whole error. These are single steps on an ideal face, and not rates of growth.", "celsius": [150, 250, 350], "pressures_Pa": {"precursor": 10, "inhibitor": 100, "co-reactant": 100}}, "surfaces": {"TiN(100)": {"is": "bare TiN(100)", "work_function_eV": {"r²SCAN+rVV10": 2.79}}, "SiO₂": {"is": "amorphous SiO₂ with 4.1 OH per nm²", "note": "This is one patch of 1.5 nm² of one glass, whose sites differ from each other and from other patches'. It has strained small rings, and hollows about 5 Å deep.", "slab's_band_edges_from_the_vacuum_eV": {"r²SCAN+rVV10": {"highest_filled": -8.15, "lowest_empty": -1.93}, "HSE06-D3(BJ)": {"highest_filled": -9.09, "lowest_empty": -1.75}}}}, "precursor_on_the_clean_surfaces": {"TiN(100)": {"cell": "1.16 nm², 104 atoms before the gas, 3×3 k-points and 540 eV", "whole_molecule": {"held_by": "1 bond between its N and the face's Ti and 3 bonds between its O and the face's Ti", "shortest_distances_Å": {"its N to the face's Ti": 1.99, "its O to the face's Ti": 2.03}, "its_most_stretched_bond": "N–O, by 11%", "bader_charge_of_the_bound_molecule_e": -1.47, "binding_energy_eV": {"r²SCAN+rVV10": -2.95, "rev-vdW-DF2": -2.28, "optB88-vdW": -2.58, "spread": "0.67 eV (23%)"}, "vibrations": "calculated", "desorption": {"log10_prefactor_per_second_at_250_C": 20.6, "log10_rate_constant_per_second": {"r²SCAN+rVV10": [-14.1, -7.4, -2.9], "rev-vdW-DF2": [-6.1, -0.9, 2.5], "optB88-vdW": [-9.7, -3.9, 0.1], "spread": [8.0, 6.5, 5.4]}}}, "fastest_reaction_by_r²SCAN+rVV10_at_250_C": {"equation": "Mo(MeCp)(CO)₂(NO) → O* + C₈H₇MoNO₂*", "doubts": ["Some of these results are doubtful; see the notes after them."], "sort": "scission of its N–O bond", "lengths_at_its_top_Å": {"N–O, parting": 1.73}, "bader_charge_of_the_gas's_atoms_at_its_end_e": -2.4, "reaction_energy_eV": {"r²SCAN+rVV10": -4.46, "rev-vdW-DF2": -3.53, "optB88-vdW": -3.98, "spread": "0.93 eV (21%)"}, "vibrations": "calculated", "log10_prefactor_per_second_at_250_C": 13.2, "notes_on_the_results": {"doubts": ["Its reaction energy is that of a lower form of the product, to which no way was calculated."]}}, "other_reactions": [{"equation": "Mo(MeCp)(CO)₂(NO) → Mo(MeCp)(CO)(NO)* + CO*", "no_result": "DFT followed it, but its top, its product or its rate was unsound, so its values are left out. As calculated it wasn't clearly faster than those that are given, though it might be."}, {"equation": "Mo(MeCp)(CO)₂(NO) → Mo(MeCp)(CO)₂* + NO*", "doubts": ["Some of these results are doubtful; see the notes after them."], "r²SCAN+rVV10": {"reaction_energy_eV": -2.35}, "notes_on_the_results": {"doubts": ["At 250 °C its product mostly falls back.", "Its reaction energy is that of a lower form of the product, to which no way was calculated."]}}]}, "SiO₂": {"doubts": ["Some of these results are doubtful; see the notes after them."], "whole_molecule": {"held_by": "2 hydrogen bonds between its O and the face's H", "shortest_distances_Å": {"its O to the face's H": 1.76}, "its_most_stretched_bond": "N–O, by 3%", "bader_charge_of_the_bound_molecule_e": 0.03, "binding_energy_eV": {"r²SCAN+rVV10": -1.17, "rev-vdW-DF2": -1.04, "HSE06-D3(BJ)": -1.32, "ωB97M-V": -1.34}, "vibrations": "calculated", "desorption": {"log10_prefactor_per_second_at_250_C": 19.3, "log10_rate_constant_per_second": {"r²SCAN+rVV10": [6.5, 9.0, 10.6], "rev-vdW-DF2": [8.1, 10.2, 11.7], "optB88-vdW": [3.7, 6.7, 8.7], "HSE06-D3(BJ)": [4.7, 7.5, 9.4], "ωB97M-V": [4.5, 7.3, 9.2], "spread": [4.4, 3.5, 3.0]}}}, "fastest_reaction_by_r²SCAN+rVV10_at_250_C": {"equation": "O–H* + Mo(MeCp)(CO)₂(NO) → O–Mo(CO)₂(NO)* + MeCpH", "sort": "exchange of its MeCp with the face's O–H", "lengths_at_its_top_Å": {"O–H, parting": 0.98, "H–C, forming": 1.93, "Mo–O, forming": 2.52}, "reaction_energy_with_the_by_product_in_the_gas_eV": {"r²SCAN+rVV10": 0.56, "rev-vdW-DF2": 0.67, "optB88-vdW": 0.36, "HSE06-D3(BJ)": 0.55, "ωB97M-V": 0.63, "spread": "0.31 eV (55%)"}, "desorption_barrier_of_the_by_product_eV": {"r²SCAN+rVV10": 1.0, "rev-vdW-DF2": 0.9, "optB88-vdW": 1.02, "HSE06-D3(BJ)": 0.94, "ωB97M-V": 1.04, "spread": "0.14 eV (14%)"}, "vibrations": "calculated"}, "other_reactions": [{"equation": "Mo(MeCp)(CO)₂(NO) → Mo(MeCp)(CO)(NO)* + CO", "doubts": ["Some of these results are doubtful; see the notes after them."], "r²SCAN+rVV10": {"reaction_energy_with_the_by_product_in_the_gas_eV": 0.7}, "notes_on_the_results": {"doubts": ["Another proposed path, which might be lower, came to nothing in DFT."]}}], "notes_on_the_results": {"doubts": ["D3's coefficients for Mo switch near these structures, by a step of about 0.09 eV for each such atom, so HSE06-D3(BJ)'s values are less sure."]}}}, "inhibitor_on_the_clean_surfaces": {"TiN(100)": {"cell": "1.16 nm², 104 atoms before the gas, 3×3 k-points and 510 eV", "whole_molecule": {"held_by": "2 bonds between its N and the face's Ti", "shortest_distances_Å": {"its N to the face's Ti": 2.5}, "its_most_stretched_bond": "Si–N, by 4%", "bader_charge_of_the_bound_molecule_e": -0.07, "binding_energy_eV": {"r²SCAN+rVV10": -1.43, "rev-vdW-DF2": -1.17}, "vibrations": "calculated", "desorption": {"log10_prefactor_per_second_at_250_C": 20.5, "log10_rate_constant_per_second": {"r²SCAN+rVV10": [4.8, 7.8, 9.8], "rev-vdW-DF2": [7.9], "optB88-vdW": [5.2, 8.2, 10.1]}}}, "fastest_reaction_by_r²SCAN+rVV10_at_250_C": {"equation": "SiMe₂(NMe₂)₂ → SiMe₂(NMe₂)* + NMe₂*", "doubts": ["Some of these results are doubtful; see the notes after them."], "sort": "scission of its Si–NMe₂ bond", "lengths_at_its_top_Å": {"Si–N, parting": 2.28}, "bader_charge_of_the_gas's_atoms_at_its_end_e": 0.17, "reaction_energy_eV": {"r²SCAN+rVV10": -1.52, "rev-vdW-DF2": -1.19, "optB88-vdW": -1.42, "spread": "0.33 eV (22%)"}, "vibrations": "calculated", "log10_prefactor_per_second_at_250_C": 11.1, "notes_on_the_results": {"doubts": ["Its reaction energy is that of a lower form of the product, to which no way was calculated."]}}, "other_reactions": [{"equation": "SiMe₂(NMe₂)₂ → C₆H₁₇N₂Si* + H*, by C–H scission, with the H going to the face's N", "r²SCAN+rVV10": {"reaction_energy_eV": -0.26}, "notes_on_the_results": {"doubts": ["At 250 °C its product mostly falls back."]}}, {"equation": "SiMe₂(NMe₂)₂ → C₆H₁₇N₂Si* + H*, by C–H scission, on the face's metal atoms", "r²SCAN+rVV10": {"reaction_energy_eV": -1.25}}]}, "SiO₂": {"whole_molecule": {"held_by": "2 hydrogen bonds between its N and the face's H", "shortest_distances_Å": {"its N to the face's H": 1.6}, "bader_charge_of_the_bound_molecule_e": 0.17, "binding_energy_eV": {"r²SCAN+rVV10": -1.3, "rev-vdW-DF2": -1.23, "optB88-vdW": -1.45, "HSE06-D3(BJ)": -1.28, "ωB97M-V": -1.21, "spread": "0.24 eV (18%)"}, "vibrations": "calculated", "desorption": {"log10_prefactor_per_second_at_250_C": 20.2, "log10_rate_constant_per_second": {"r²SCAN+rVV10": [5.7, 8.5], "rev-vdW-DF2": [6.5, 9.1, 10.9], "optB88-vdW": [3.9, 7.0, 9.1], "HSE06-D3(BJ)": [5.9, 8.6, 10.4], "ωB97M-V": [6.7, 9.3, 11.0]}}}, "fastest_reaction_by_r²SCAN+rVV10_at_250_C": {"equation": "O–H* + SiMe₂(NMe₂)₂ → O–SiMe₂(NMe₂)* + HNMe₂", "sort": "exchange of its NMe₂ with the face's O–H", "lengths_at_its_top_Å": {"O–H, parting": 1.95, "H–N, forming": 1.02, "Si–O, forming": 2.2}, "desorption_barrier_of_the_by_product_eV": {"r²SCAN+rVV10": 0.41, "rev-vdW-DF2": 0.37, "optB88-vdW": 0.54, "HSE06-D3(BJ)": 0.41, "ωB97M-V": 0.45, "spread": "0.17 eV (41%)"}, "vibrations": "calculated", "log10_prefactor_per_second_at_250_C": 11.3}}}, "inhibitor_layers": {"TiN(100)": {"form": "a layer of SiC₄H₁₂N and C₂H₆N from SiMe₂(NMe₂)₂, held by Si–N and N–Ti bonds (SiMe₂(NMe₂)₂ → SiC₄H₁₂N* + C₂H₆N*)", "molecules_in_the_cell": 2, "molecules_per_nm2": 1.1, "height_Å": 4.0, "bonds_to_the_face_of_its_largest_fragment": {"Si–N": {"for_each_molecule": 1.0, "mean_Å": 1.73}, "N–Ti": {"for_each_molecule": 1.0, "mean_Å": 2.36}}, "share_of_the_face_hidden_from_above": 0.72, "widest_opening_from_above_Å": 2.9, "widest_opening_with_one_missing_Å": 9.0, "energy_of_adding_the_first_eV": {"r²SCAN+rVV10": -1.53, "rev-vdW-DF2": -1.19, "optB88-vdW": -1.41, "spread": "0.34 eV (22%)"}, "loss_by_heat": {"equation": "C₄H₁₂NSi* → CH₃* + C₃H₉NSi*", "doubts": ["Only the scission of one of each molecule's Si–C bonds was searched. Its other bonds may part far sooner.", "Some of these results are doubtful; see the notes after them."], "reaction_energy_eV": {"r²SCAN+rVV10": 1.44, "rev-vdW-DF2": 1.49, "optB88-vdW": 1.44, "spread": "0.05 eV (3%)"}, "vibrations": "calculated and estimated", "log10_rate_of_crossing_its_top_per_molecule_per_second": {"r²SCAN+rVV10": [-7.1, -3.3, -0.7], "rev-vdW-DF2": [-7.4, -3.5, -0.9], "optB88-vdW": [-7.6, -3.6, -1.0], "spread": [0.5, 0.3, 0.3]}, "notes_on_the_results": {"doubts": ["By r²SCAN+rVV10 at 250 °C its product mostly falls back, so its rate of crossing is an upper limit on its decomposing by this path.", "In C₄H₁₂NSi* → CH₃* + C₃H₉NSi* nothing was followed to the gas. Its products lie where the path ended, which may be far above their lowest places. So the molecule may decompose nearly as fast as it crosses that top."]}}, "loss_by_H₂": {"equation": "C₄H₁₂NSi* + H₂ → C₄H₁₃NSi + H*", "reaction_energy_with_the_by_product_in_the_gas_eV": {"r²SCAN+rVV10": 2.09, "rev-vdW-DF2": 1.86, "optB88-vdW": 2.05, "spread": "0.23 eV (11%)"}, "vibrations": "calculated", "log10_rate_per_molecule_per_second": {"r²SCAN+rVV10": [-24.6, -19.1, -15.4], "rev-vdW-DF2": [-23.7, -14.8], "optB88-vdW": [-23.7, -14.8]}, "notes_on_the_results": {"doubts": ["Bonds other than its own changed too, and the energies include that."]}}}, "SiO₂": {"form": "a layer of SiC₄H₁₂N from SiMe₂(NMe₂)₂, held by Si–O bonds, in place of some of the face's H (SiMe₂(NMe₂)₂ + H* → SiC₄H₁₂N* + C₂H₇N)", "molecules_in_the_cell": 3, "molecules_per_nm2": 2.1, "height_Å": 3.8, "bonds_to_the_face": {"Si–O": {"for_each_molecule": 1.0, "mean_Å": 1.68}}, "share_of_the_face_hidden_from_above": 0.74, "widest_opening_from_above_Å": 4.0, "widest_opening_with_one_missing_Å": 6.1, "face's_protons_left_in_the_cell": {"O–H": 3}, "energy_of_adding_the_first_eV": {"r²SCAN+rVV10": -1.47, "optB88-vdW": -1.56, "HSE06-D3(BJ)": -1.49, "ωB97M-V": -1.41}, "loss_by_heat": {"equation": "C₄H₁₂NOSi* + H* → C₄H₁₃NOSi", "doubts": ["Some of these results are doubtful; see the notes after them."], "reaction_energy_with_the_by_product_in_the_gas_eV": {"r²SCAN+rVV10": 2.52, "rev-vdW-DF2": 2.26, "optB88-vdW": 2.59, "HSE06-D3(BJ)": 2.54, "ωB97M-V": 2.56, "spread": "0.33 eV (13%)"}, "vibrations": "calculated", "log10_rate_per_molecule_per_second": {"r²SCAN+rVV10": [-11.2, -6.6, -3.4], "rev-vdW-DF2": [-9.2, -4.9, -2.0], "optB88-vdW": [-10.5, -5.7, -2.6], "HSE06-D3(BJ)": [-10.9, -6.3, -3.2], "ωB97M-V": [-10.9, -6.3, -3.2], "spread": [2.0, 1.7]}, "notes_on_the_results": {"doubts": ["Another proposed path, which might be lower, came to nothing in DFT.", "A path with a saddle 0.22 eV lower was passed over, for its poorer product or its other stages.", "The layer is crowded, in that its weakest molecule gains 0.5 eV less than a lone one in r²SCAN+rVV10. Any one molecule's loss can relieve that, so a fast loss may only thin the layer."]}}, "loss_by_H₂": {"equation": "C₄H₁₂NSi* + H₂ → C₄H₁₃NSi + H*", "doubts": ["Some of these results are doubtful; see the notes after them."], "reaction_energy_with_the_by_product_in_the_gas_eV": {"r²SCAN+rVV10": 1.38, "rev-vdW-DF2": 1.21, "optB88-vdW": 1.52, "HSE06-D3(BJ)": 1.34, "ωB97M-V": 1.49, "spread": "0.31 eV (22%)"}, "vibrations": "calculated", "log10_rate_per_molecule_per_second": {"r²SCAN+rVV10": [-27.7, -21.8, -17.7], "rev-vdW-DF2": [-26.4, -20.7, -16.8], "optB88-vdW": [-27.9, -21.9, -17.8], "HSE06-D3(BJ)": [-27.3, -21.4, -17.4], "ωB97M-V": [-30.0, -23.6, -19.2], "spread": [3.6, 2.9, 2.4]}, "notes_on_the_results": {"doubts": ["The layer is crowded, in that its weakest molecule gains 0.5 eV less than a lone one in r²SCAN+rVV10. Any one molecule's loss can relieve that, so a fast loss may only thin the layer."]}}}}, "precursor_on_a_full_layer": {"TiN(100)": {"note": "These take the layer as given, though r²SCAN+rVV10 doesn't show it to stay at 350 °C.", "cell": "1.78 nm², with 214 atoms in the slab and its layer, 2×2 k-points and a cutoff of 540 eV", "not_searched": ["No further reaction was searched, since in the learned potential the precursor reacts freely with the face itself."], "whole_molecule": {"held_by": "bonding of its O to the face's Ti", "shortest_distances_Å": {"its O to the face's Ti": 1.84}, "height_of_its_Mo_above_the_undisturbed_layer's_highest_heavy_atom_Å": 1.6, "bader_charge_of_the_bound_molecule_e": -1.3, "binding_energy_eV": {"r²SCAN+rVV10": -1.49, "optB88-vdW": -1.37}, "vibrations": "estimated", "desorption": {"log10_prefactor_per_second_at_250_C": 19.3, "log10_rate_constant_per_second": {"r²SCAN+rVV10": [2.3, 5.6, 7.8], "rev-vdW-DF2": [8.5, 10.6, 12.0], "optB88-vdW": [3.8, 6.8, 8.8], "spread": [6.2, 5.0, 4.2]}}}, "notes_on_the_results": {"doubts": ["The whole precursor binds more strongly once it has entered between the inhibitors, which is listed as a reaction."]}}, "SiO₂": {"doubts": ["Some of these results are doubtful; see the notes after them."], "whole_molecule": {"held_by": "no bond or hydrogen bond, going by distances", "shortest_distances_Å": {"its H to the face's Si": 3.08}, "height_of_its_Mo_above_the_undisturbed_layer's_highest_heavy_atom_Å": 1.5, "bader_charge_of_the_bound_molecule_e": -0.01, "binding_energy_eV": {"r²SCAN+rVV10": -0.77, "rev-vdW-DF2": -0.72, "optB88-vdW": -1.01, "HSE06-D3(BJ)": -0.82, "ωB97M-V": -0.85, "spread": "0.29 eV (38%)"}, "vibrations": "estimated", "desorption": {"log10_prefactor_per_second_at_250_C": 17.9, "log10_rate_constant_per_second": {"r²SCAN+rVV10": [10.1, 11.6, 12.6], "rev-vdW-DF2": [10.7, 12.1, 13.0], "optB88-vdW": [7.2, 9.2, 10.6], "HSE06-D3(BJ)": [9.4, 11.1, 12.2], "ωB97M-V": [9.1, 10.8]}}}, "fastest_reaction_by_r²SCAN+rVV10_at_250_C": {"equation": "[C₄H₁₂NSi]* + Mo(MeCp)(CO)₂(NO) → [C₄H₁₂NSi]Mo(MeCp)(CO)(NO)* + CO, where the inhibitor's group is in square brackets", "doubts": ["Some of these results are doubtful; see the notes after them."], "sort": "an attack at a lone pair of the inhibitor's N", "lengths_at_its_top_Å": {"Mo–C, parting": 2.42, "Mo–N, forming": 2.68}, "reaction_energy_with_the_by_product_in_the_gas_eV": {"r²SCAN+rVV10": 0.81, "rev-vdW-DF2": 0.85, "optB88-vdW": 0.68, "HSE06-D3(BJ)": 0.74, "ωB97M-V": 0.32, "spread": "0.53 eV (65%)"}, "desorption_barrier_of_the_by_product_eV": {"r²SCAN+rVV10": 0.17, "rev-vdW-DF2": 0.17, "optB88-vdW": 0.25, "HSE06-D3(BJ)": 0.2, "ωB97M-V": 0.18, "spread": "0.08 eV (47%)"}, "vibrations": "estimated", "log10_prefactor_per_second_at_250_C": 12.2, "notes_on_the_results": {"doubts": ["Its saddle wasn't followed down to the reactants and the products."]}}, "other_reactions": [{"equation": "Mo(MeCp)(CO)₂(NO) → Mo(MeCp)(CO)(NO)* + CO", "doubts": ["Some of these results are doubtful; see the notes after them."], "r²SCAN+rVV10": {"reaction_energy_with_the_by_product_in_the_gas_eV": 1.47}, "notes_on_the_results": {"doubts": ["Its saddle wasn't followed down to the reactants and the products."]}}], "notes_on_the_results": {"doubts": ["D3's coefficients for Mo switch near these structures, by a step of about 0.11 eV for each such atom, so HSE06-D3(BJ)'s values are less sure."]}}}, "precursor_on_a_layer_with_one_molecule_missing": {"TiN(100)": {"note": "These take the layer as given, though r²SCAN+rVV10 doesn't show it to stay at 350 °C.", "cell": "1.78 nm², with 187 atoms in the slab and its layer, 2×2 k-points and a cutoff of 540 eV", "not_searched": ["No further reaction was searched, since in the learned potential the precursor reacts freely with the face itself."], "whole_molecule": {"held_by": "bonding of its N to the face's Ti and bonding of its O to the face's Ti", "shortest_distances_Å": {"its O to the face's Ti": 2.03, "its N to the face's Ti": 1.97}, "height_of_its_Mo_above_the_undisturbed_layer's_highest_heavy_atom_Å": 0.5, "bader_charge_of_the_bound_molecule_e": -1.6, "binding_energy_eV": {"r²SCAN+rVV10": -3.07, "rev-vdW-DF2": -2.4, "optB88-vdW": -2.77, "spread": "0.67 eV (22%)"}, "vibrations": "estimated", "desorption": {"log10_prefactor_per_second_at_250_C": 19.6, "log10_rate_constant_per_second": {"r²SCAN+rVV10": [-16.2, -9.3, -4.7], "rev-vdW-DF2": [-8.2, -2.9, 0.7], "optB88-vdW": [-12.6, -6.4, -2.3], "spread": [8.0, 6.4, 5.4]}}}, "fastest_reaction_by_r²SCAN+rVV10_at_250_C": {"equation": "Mo(MeCp)(CO)₂(NO) → O* + C₈H₇MoNO₂*", "doubts": ["Some of these results are doubtful; see the notes after them."], "sort": "scission of its N–O bond", "lengths_at_its_top_Å": {"N–O, parting": 1.71}, "reaction_energy_eV": {"r²SCAN+rVV10": -3.56, "rev-vdW-DF2": -2.78, "optB88-vdW": -3.33, "spread": "0.78 eV (22%)"}, "vibrations": "estimated", "log10_prefactor_per_second_at_250_C": 12.5, "notes_on_the_results": {"doubts": ["Its saddle wasn't followed down to the reactants and the products."]}}}, "SiO₂": {"whole_molecule": {"held_by": "no bond or hydrogen bond, going by distances", "shortest_distances_Å": {"its O to an inhibitor's H": 2.5}, "height_of_its_Mo_above_the_undisturbed_layer's_highest_heavy_atom_Å": -0.6, "bader_charge_of_the_bound_molecule_e": 0.0, "binding_energy_eV": {"r²SCAN+rVV10": -0.77, "rev-vdW-DF2": -0.66, "optB88-vdW": -1.01, "HSE06-D3(BJ)": -0.85, "ωB97M-V": -0.88, "spread": "0.35 eV (45%)"}, "vibrations": "estimated", "desorption": {"log10_prefactor_per_second_at_250_C": 17.9, "log10_rate_constant_per_second": {"r²SCAN+rVV10": [10.0, 11.5, 12.5], "rev-vdW-DF2": [11.4, 12.7, "at once"], "optB88-vdW": [7.1, 9.2, 10.6], "HSE06-D3(BJ)": [9.1, 10.8], "ωB97M-V": [8.7, 10.5, 11.7]}}}, "fastest_reaction_by_r²SCAN+rVV10_at_250_C": {"equation": "O–H* + Mo(MeCp)(CO)₂(NO) → O–Mo(CO)₂(NO)* + MeCpH", "doubts": ["Some of these results are doubtful; see the notes after them."], "sort": "exchange of its MeCp with the face's O–H", "lengths_at_its_top_Å": {"O–H, parting": 0.98, "H–C, forming": 2.07, "Mo–O, forming": 2.54}, "reaction_energy_with_the_by_product_in_the_gas_eV": {"r²SCAN+rVV10": 1.27, "rev-vdW-DF2": 1.34, "HSE06-D3(BJ)": 1.27, "ωB97M-V": 1.36}, "desorption_barrier_of_the_by_product_eV": {"r²SCAN+rVV10": 1.23, "rev-vdW-DF2": 1.12, "optB88-vdW": 1.3, "HSE06-D3(BJ)": 1.09, "ωB97M-V": 1.3, "spread": "0.21 eV (17%)"}, "vibrations": "calculated and estimated", "notes_on_the_results": {"doubts": ["Its saddle wasn't followed down to the reactants and the products.", "The search met a form of the layer that lies 0.30 eV below the one that it was given, and its energies count from that."]}}, "other_reactions": [{"equation": "Mo(MeCp)(CO)₂(NO) → Mo(MeCp)(CO)(NO)* + CO", "r²SCAN+rVV10": {"reaction_energy_with_the_by_product_in_the_gas_eV": 1.3}, "notes_on_the_results": {"doubts": ["The search met a form of the layer that lies 0.30 eV below the one that it was given, and its energies count from that."]}}, {"equation": "[C₄H₁₂NSi]* + Mo(MeCp)(CO)₂(NO) → [C₄H₁₂NSi]Mo(MeCp)(CO)(NO)* + CO, where the inhibitor's group is in square brackets", "doubts": ["Its by-product was started where a simple model of dispersion holds it well, so it may bind more strongly elsewhere on the surface.", "Some of these results are doubtful; see the notes after them."], "r²SCAN+rVV10": {"reaction_energy_with_the_by_product_in_the_gas_eV": 1.01}, "notes_on_the_results": {"doubts": ["Its saddle wasn't followed down to the reactants and the products.", "The search met a form of the layer that lies 0.30 eV below the one that it was given, and its energies count from that."]}}], "notes_on_the_results": {"doubts": ["The search met a form of the layer that lies 0.30 eV below the one that it was given, and its energies count from that."]}}}, "comparison": {"about": "These are calculated steps on ideal slabs, and no forecast of whether or where a film grows, even where the methods agree. A rule that we built on such steps called 22 of 50 published cases of selective deposition rightly (44%), where always saying “no selectivity” gets 25. What follows comes from the same states as the rates above. The precursor's uptake is how often an empty site gains it for at least a second. Where the bound molecule stays that long, every collision is assumed to count, less any that a calculated saddle before that state turns back. Otherwise it's the collisions times the chance of its likeliest reaction that leaves its central atom there. It has a range where a product can fall back or carry that atom off, or where the whole molecule, if it ignored its neighbours, would fill most sites but leaves within a second, as the further step that uses that state up takes a second or no time. Where r²SCAN+rVV10 has a by-product leave within that second, its calculated exit is the further step, and gives no range. By our own criterion the inhibitor stays where a lone molecule takes the layer's form within 100 s at 100 Pa, and then can't return to the gas within a second. A form that loses an H to a metal, or an acidic one to a bare metallic nitride's N or a metal's adsorbed O (whose hop to the metal is assumed), stays instead unless it's over 0.2 eV uphill in free energy, with that H adsorbed or gone as H₂ at 0.1 Pa, and always where we lack the H's energy. The layer is then taken to be complete, unless heat removes one of its molecules, or takes one over the top of a scission on a metal (other than a β hydrogen's), within a second, which may only thin it, and the precursor then has no rate. Nor has it where a form that wouldn't last crosses such a top, or loses one of two fragments other than H, sooner than it returns to the gas. Otherwise, where no form stays the surface is taken to be clean, though a few molecules may still break there, and where only another form does, whose layer wasn't calculated, the precursor has no rate. A layer is full by our own cut-off on what a further molecule gains, and a missing molecule's site is as it was before the inhibitor came. Further bonds, cross-links and reactions of a molecule's leftover ligands are left out, and only a few sorts of loss were searched. A form that has given off a by-product is assumed not to return, though on a hydroxylated oxide it might, by taking a neighbouring OH's proton.", "the_inhibitor's_fate": {"TiN(100)": {"note": "These leave out a possible way of decomposing, which wasn't searched.", "r²SCAN+rVV10": ["stays", "stays", "doesn't stay"], "rev-vdW-DF2": ["reacts too slowly to stay", "doesn't stay", "doesn't stay"], "optB88-vdW": ["stays", "stays", "doesn't stay"]}, "SiO₂": {"r²SCAN+rVV10": ["stays", "stays", "stays"], "rev-vdW-DF2": ["stays", "stays", "stays"], "optB88-vdW": ["stays", "stays", "stays"], "HSE06-D3(BJ)": ["stays", "stays", "stays"], "ωB97M-V": ["stays", "stays", "stays"]}}, "log10_of_the_precursor's_uptake_on_TiN(100)_over_that_on_SiO₂": {"without the inhibitor": {"r²SCAN+rVV10": [13.4, 11.8, 10.7], "rev-vdW-DF2": [15.3, 13.4, 12.0], "optB88-vdW": ["0.0 to 11.1", 9.9, 9.1], "spread": [15.3, 3.5, 2.9]}}, "at_250_C": {"the inhibitor": "By r²SCAN+rVV10, on TiN(100) the inhibitor stays, and on SiO₂ it stays. On TiN(100) the layer may decompose far sooner than calculated, by a scission that wasn't searched. On TiN(100) each of its molecules keeps a reactive group on its Si, whose further reactions are left out. On SiO₂ one more molecule would still lower the free energy, by up to 0.5 eV, so a real layer may be denser, and may block better. On SiO₂ each of its molecules keeps a reactive group on its Si, whose further reactions are left out. By rev-vdW-DF2, on TiN(100) it doesn't stay.", "without the inhibitor": "By r²SCAN+rVV10, on TiN(100) the precursor binds by 3.0 eV and stays, and is assumed to be taken up at every collision, which is an upper limit, as any barrier on its way in is left out. On SiO₂ the precursor is taken up by reacting (O–H* + Mo(MeCp)(CO)₂(NO) → O–Mo(CO)₂(NO)* + MeCpH), at about 10^-8 s⁻¹. Its calculated uptake is at least tenfold faster on TiN(100) by all 3 methods."}}, "run_times": {"about": "Measured hours of all the calculations that this pair draws on, most of which other records share. A card is a GPU.", "programs": ["dft", "dft", "PET-MAD-S 1.6.0", "dft-python", "simple-dftd3 1.7"], "r²SCAN+rVV10": {"core_hours": 2215.26}, "rev-vdW-DF2": {"core_hours": 166.73}, "optB88-vdW": {"core_hours": 183.73}, "HSE06-D3(BJ)": {"core_hours": 84.26, "card_hours": 0.06}, "ωB97M-V": {"core_hours": 352.11, "card_hours": 0.12}, "searches, and other runs": {"core_hours": 854.25, "card_hours": 0.24}}}